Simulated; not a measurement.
{"formula": "ZrSiS", "space_group": "P4/nmm", "property": "the optical frequencies, with the atoms that move in each", "method": {"name": "lattice dynamics at Γ, starting from the crystal as relaxed in LAK", "program": "VASP 6.6.1", "run_in": "LAK", "as_run": ["VASP calculated the vibrations at Γ from displacements in LAK, for the relaxed crystal."], "in_general": "The harmonic frequencies at the zone centre of the primitive cell are calculated in the ground state's own method and magnetic order, for a metal or an insulator. They leave out the longitudinal shift, anharmonicity and the rest of the zone, so they can't show that a crystal is stable. Against 15 or more crystals' measurements, r²SCAN's and HSE06's highest frequency was typically 2 or 3% off, more if soft. Our DFT code gives the force constants, or VASP the forces on displaced atoms, from which our own scripts take them. The scripts impose the crystal's symmetry and the acoustic sum rule, and find the modes."}, "notes": ["VASP calculated the vibrations at Γ from displacements in LAK, for the relaxed crystal."], "values": {"lowest_optical_vibration_at_Γ_in_cm⁻¹": 130, "highest_vibration_at_Γ_without_the_longitudinal_shift_in_cm⁻¹": 344}, "structure": {"origin_choice": 2, "cell": {"a": 3.573, "c": 8.263}, "sites": [["Zr", "2c", 0.25, 0.25, 0.2658], ["Si", "2a", 0.75, 0.25, 0], ["S", "2c", 0.25, 0.25, 0.6251]], "relaxed_in": "LAK", "starting_structure": "a measured one from the Crystallography Open Database"}, "notes_on_the_results": {"notes": ["Optical vibrations at Γ in cm⁻¹, each with the element that has the largest share of its kinetic energy: 130 (×2, 85% Zr), 187 (76% Zr), 197 (×2, 77% Si), 256 (79% S), 276 (×2, 61% S), 300 (×2, 55% Si), 301 (76% S), 320 (100% Si), 327 (×2, 44% S), 344 (78% Si).", "Each element's frequency in cm⁻¹, if one of its atoms moved in every primitive cell, all in step, with the other atoms held, as a root mean square over sites and directions: Zr 184, Si 276 and S 261. That leaves out the forces between an atom and its own copies, the nearest 3.6 Å away, so an atom that moved alone could be far faster. The root mean square of all the frequencies at Γ, with the three acoustic ones as zero, is 244 cm⁻¹."]}, "run_times": {"this_calculation": ["VASP, LAK forces in one displaced cell for Γ phonons, 12 runs (6 atoms, 784 k-points): 63 s to 2.5 min each on 16 vCPUs, summing to 21 min."]}}